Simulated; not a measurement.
{"material": "amorphous SiO₂/largely crystalline HfO₂ with an oxide layer of 50% Ac and 50% Tl, at 3.6×10¹⁴ cations/cm²", "family": "thinner and thicker dipole layers between amorphous silica and largely crystalline hafnia", "design": {"dopant": "Ac", "codopant": "Tl", "share": 50, "cations": 4}, "added_cations_1e14_per_cm2": {"Ac": 1.81, "Tl": 1.81}, "method": "Learned potentials made this structure. NEP89 quenched the two films, and PET-MAD relaxed them, and then, with every mass set to 25 u, melted the middle of the stack at 5000 K, held it at 3200 K for 4.5 ps, cooled it to 1400 K in 9 ps and then to 100 K, and relaxed it. r²SCAN at 500 eV (PAW, Γ point, dipole correction) then relaxed it for up to 12 steps, towards 0.12 eV/Å. Atoms tagged 0 stayed where the potentials put them, and those tagged 2 moved as one body. The undoped stacks' and crystalline oxides' values were calculated beforehand in the DFT code, with the same PAW files. A threshold shift is the vacuum step of a blank, which is the same stack with a layer of HfO₂, less this stack's. The blank's layer has as many cations as this one. What HSE06 adds to the blank is taken from a blank with eight. No cell was tested for whether bonds still join the silica to the hafnia.", "check_against_measurements": "At this dose the method failed its check. With La, Al and Y, mean shifts from the blank were 0.165 V off, where predicting no shift gives 0.166, though the three came out in the measured order. From the stack with no layer, which wasn't the check's zero, they were 0.05 V off. The measured values were interpolated or scaled from other doses, and the other elements and quantities are unchecked at this one. No measured shift was compared for Ac. No measured shift was compared for Tl.", "limits": "There is no silicon channel, gate metal or fixed charge, and the layer was put at the interface by hand. The potentials have no explicit long-range electrostatics. PET-MAD's energies favour large dipoles more than r²SCAN's do, so it probably exaggerates differences between layers. The slab's free faces can set its gap. The melt's height is fixed by an assumed volume for each oxide, which the added thickness mostly repeats.", "note": "This is one small glass. Its step scatters from glass to glass by 0.6 to 1.2 V, depending on the layer, so only the mean of many is a prediction. A state's shares are as the DFT code divides it among the atoms, and another division would give other shares.", "zero_of_the_shifts": "The blank only adds HfO₂ to HfO₂, which should shift nothing, yet its vacuum step lies 0.21 ± 0.05 V from that of the stack with no layer, for an unknown cause. So the zero of these shifts is unsure by about that much, and those from the blank were mostly more negative than the measured ones.", "threshold_shift_of_all_cells_V": {"mean": -0.551, "standard_error": 0.073, "cells": 127, "mean_from_the_stack_with_no_layer": -0.332}, "r2SCAN": {"vacuum_step_hafnia_less_silica_eV": -0.464, "slab_gap_eV": 3.749, "highest_filled_state_shares": {"Si": 0.0, "O": 0.62, "Hf": 0.04, "Tl": 0.32, "Ac": 0.02}, "lowest_empty_state_shares": {"Si": 0.33, "O": 0.63, "Hf": 0.01, "Tl": 0.02, "Ac": 0.0}, "threshold_shift_V": -1.067, "largest_force_left_eV_per_angstrom": 0.107, "dopants": {"Ac": {"effective_coordination_number": 7.01, "oxygen_bond_angstrom": 2.548, "share_of_its_oxygens_on_Si": 0.25, "share_of_its_oxygens_on_Hf": 0.92}, "Tl": {"effective_coordination_number": 4.45, "oxygen_bond_angstrom": 2.727, "share_of_its_oxygens_on_Si": 0.4, "share_of_its_oxygens_on_Hf": 0.7}}, "Si_O_Si_bridges": 46, "oxygens_on_one_Si": 4, "O_O_bonds": 0}, "structure_from_the_learned_potentials": {"cell_angstrom": [10.5, 10.5, 28.0], "elements": "Si O O Si O O O O O O O O O O Si O O O O Si O Si O Si O O O Si O O Si O Si Si O O O O O Si O O Si Si Si Si Si O O O O O O Si Si O O O Si Si Si Si O O O O O O Si Si O O O O Hf O O Hf Hf O O Hf O O O O O Hf Hf O O Hf Hf O O Hf O O O O O Hf O O O Hf Hf Hf O O Hf O O O Hf O O O O O O O O Hf O Hf Hf Hf Hf O O O O O O O O Hf Hf Hf Hf O O O Tl Ac O O Tl O Ac O", "tags": "10011111001101001000000010101101100110010001010000011001001111001111100122122122222111111222112121112121222112121222112211221121211122121222111111111111", "positions_angstrom": [[5.334, 5.292, 9.94], [6.033, 1.217, 6.361], [3.886, 8.082, 8.677], [3.008, 4.762, 11.712], [10.437, 1.782, 11.907], [10.266, 7.132, 11.615], [10.074, 0.921, 9.575], [6.568, 4.428, 10.606], [4.447, 2.524, 8.088], [1.002, 2.716, 5.325], [3.351, 3.296, 12.34], [8.039, 2.235, 11.223], [8.086, 0.843, 8.047], [1.322, 8.125, 9.779], [3.244, 1.565, 8.618], [6.092, 9.52, 7.894], [1.386, 4.986, 11.733], [9.304, 9.105, 8.096], [6.905, 5.936, 6.09], [1.547, 9.244, 5.928], [5.449, 5.414, 8.34], [9.769, 4.477, 8.557], [0.288, 3.91, 7.457], [2.596, 6.413, 6.051], [6.468, 9.815, 12.946], [10.462, 9.365, 5.649], [9.182, 9.277, 10.402], [6.982, 0.121, 7.064], [3.713, 5.976, 12.576], [3.815, 4.746, 10.284], [2.14, 1.703, 5.939], [9.098, 4.729, 11.742], [4.87, 7.093, 12.17], [4.805, 9.402, 8.864], [7.857, 9.764, 5.995], [9.365, 3.274, 9.512], [4.218, 8.615, 12.257], [8.753, 5.523, 7.867], [1.642, 5.239, 5.453], [3.259, 1.764, 11.803], [5.622, 3.816, 6.189], [9.032, 7.354, 6.032], [8.516, 5.862, 6.303], [9.532, 2.063, 10.583], [4.952, 2.414, 6.537], [0.642, 0.539, 12.741], [9.152, 8.893, 6.461], [4.192, 6.049, 6.032], [2.104, 0.169, 5.387], [2.278, 7.878, 5.346], [9.487, 4.816, 5.442], [2.894, 1.8, 10.199], [0.687, 9.604, 11.946], [5.515, 5.344, 6.704], [2.284, 7.912, 8.429], [5.465, 9.672, 10.324], [2.138, 6.531, 7.606], [2.01, 1.713, 7.575], [9.038, 10.311, 9.069], [0.109, 8.546, 10.852], [10.427, 5.564, 11.201], [7.685, 3.81, 11.646], [3.814, 0.082, 8.455], [1.738, 9.137, 7.532], [0.034, 5.472, 9.602], [0.084, 0.336, 14.234], [5.374, 6.751, 10.66], [4.635, 0.918, 12.087], [5.242, 9.891, 11.916], [0.465, 4.179, 5.867], [3.65, 2.209, 5.59], [6.112, 7.056, 13.165], [7.238, 10.164, 22.609], [1.99, 3.153, 22.626], [7.638, 8.322, 18.606], [1.99, 10.158, 22.614], [4.433, 6.65, 22.675], [1.678, 8.36, 18.335], [5.862, 3.153, 21.135], [9.677, 3.157, 22.672], [7.237, 3.16, 22.603], [0.617, 10.158, 21.143], [9.679, 6.66, 22.666], [3.637, 8.766, 17.822], [0.591, 1.479, 16.979], [8.153, 4.374, 16.63], [6.05, 3.092, 18.974], [5.021, 10.148, 17.282], [7.347, 4.914, 18.444], [1.99, 6.66, 22.625], [4.433, 3.148, 22.67], [0.619, 3.159, 21.152], [4.818, 2.961, 17.324], [8.665, 1.679, 16.342], [10.002, 4.908, 20.857], [6.576, 8.442, 14.771], [2.026, 8.406, 20.663], [8.676, 10.077, 18.105], [6.177, 10.177, 19.042], [5.55, 4.996, 17.259], [7.274, 8.407, 20.658], [1.683, 4.972, 18.43], [10.001, 8.409, 20.851], [0.747, 6.72, 19.063], [2.029, 4.91, 20.67], [8.532, 8.408, 22.24], [3.282, 1.4, 22.248], [7.571, 1.292, 18.539], [3.648, 1.109, 17.584], [7.276, 4.916, 20.654], [1.898, 1.545, 18.487], [4.433, 10.15, 22.673], [8.487, 6.593, 18.371], [9.679, 10.158, 22.666], [8.529, 1.408, 22.237], [7.273, 1.409, 20.651], [4.917, 7.127, 15.46], [6.022, 6.745, 19.043], [10.001, 1.411, 20.853], [4.746, 1.401, 20.851], [1.175, 10.199, 19.036], [6.322, 8.449, 17.079], [4.751, 4.904, 20.86], [3.282, 8.4, 22.248], [5.161, 3.031, 15.382], [4.74, 6.927, 17.407], [8.529, 4.908, 22.24], [9.802, 10.431, 16.112], [5.863, 10.154, 21.14], [0.677, 3.154, 19.015], [5.165, 10.026, 15.305], [0.562, 8.876, 16.747], [2.026, 1.413, 20.663], [4.75, 8.402, 20.857], [8.572, 3.084, 18.792], [7.239, 6.659, 22.619], [3.054, 3.482, 18.127], [0.62, 6.659, 21.148], [5.868, 6.654, 21.145], [3.285, 4.901, 22.253], [9.778, 3.177, 17.206], [8.102, 9.789, 15.206], [2.831, 6.418, 17.629], [7.824, 7.003, 15.196], [10.2, 6.652, 15.276], [6.769, 1.381, 14.507], [2.207, 0.988, 12.747], [0.529, 4.688, 16.86], [2.749, 8.73, 14.605], [7.107, 3.602, 13.118], [6.434, 5.125, 14.841], [6.212, 1.342, 17.068]]}, "structure_after_r2SCAN": {"cell_angstrom": [10.5, 10.5, 28.0], "elements": "Si O O Si O O O O O O O O O O Si O O O O Si O Si O Si O O O Si O O Si O Si Si O O O O O Si O O Si Si Si Si Si O O O O O O Si Si O O O Si Si Si Si O O O O O O Si Si O O O O Hf O O Hf Hf O O Hf O O O O O Hf Hf O O Hf Hf O O Hf O O O O O Hf O O O Hf Hf Hf O O Hf O O O Hf O O O O O O O O Hf O Hf Hf Hf Hf O O O O O O O O Hf Hf Hf Hf O O O Tl Ac O O Tl O Ac O", "tags": "10011111001101001000000010101101100110010001010000011001001111001111100122122122222111111222112121112121222112121222112211221121211122121222111111111111", "positions_angstrom": [[5.328, 5.34, 9.936], [6.033, 1.217, 6.361], [3.886, 8.082, 8.677], [3.014, 4.83, 11.706], [10.45, 1.896, 11.849], [10.244, 7.171, 11.576], [10.04, 0.941, 9.583], [6.58, 4.493, 10.564], [4.447, 2.524, 8.088], [1.002, 2.716, 5.325], [3.3, 3.35, 12.312], [8.01, 2.303, 11.239], [8.086, 0.843, 8.047], [1.321, 8.152, 9.777], [3.244, 1.565, 8.618], [6.092, 9.52, 7.894], [1.406, 5.084, 11.733], [9.304, 9.105, 8.096], [6.905, 5.936, 6.09], [1.547, 9.244, 5.928], [5.449, 5.414, 8.34], [9.769, 4.477, 8.557], [0.288, 3.91, 7.457], [2.596, 6.413, 6.051], [6.412, 9.963, 12.881], [10.462, 9.365, 5.649], [9.145, 9.291, 10.388], [6.982, 0.121, 7.064], [3.754, 6.036, 12.549], [3.815, 4.791, 10.275], [2.14, 1.703, 5.939], [9.12, 4.764, 11.69], [4.843, 7.208, 12.107], [4.805, 9.402, 8.864], [7.857, 9.764, 5.995], [9.293, 3.279, 9.462], [4.149, 8.713, 12.161], [8.753, 5.523, 7.867], [1.642, 5.239, 5.453], [3.19, 1.827, 11.768], [5.622, 3.816, 6.189], [9.032, 7.354, 6.032], [8.516, 5.862, 6.303], [9.486, 2.106, 10.566], [4.952, 2.414, 6.537], [0.586, 0.63, 12.707], [9.152, 8.893, 6.461], [4.192, 6.049, 6.032], [2.104, 0.169, 5.387], [2.278, 7.878, 5.346], [9.487, 4.816, 5.442], [2.827, 1.843, 10.166], [0.631, 9.683, 11.919], [5.515, 5.344, 6.704], [2.284, 7.912, 8.429], [5.491, 9.722, 10.292], [2.138, 6.531, 7.606], [2.01, 1.713, 7.575], [9.028, 10.318, 9.067], [0.089, 8.59, 10.843], [10.445, 5.606, 11.18], [7.685, 3.896, 11.623], [3.814, 0.082, 8.455], [1.738, 9.137, 7.532], [0.071, 5.449, 9.585], [-0.045, 0.494, 14.167], [5.353, 6.817, 10.61], [4.58, 1.006, 11.995], [5.192, 9.985, 11.861], [0.465, 4.179, 5.867], [3.65, 2.209, 5.59], [6.103, 7.261, 13.067], [6.964, 10.523, 22.448], [1.716, 3.512, 22.465], [7.376, 8.655, 18.464], [1.717, 10.516, 22.453], [4.16, 7.008, 22.514], [1.45, 8.696, 18.207], [5.589, 3.512, 20.973], [9.404, 3.515, 22.511], [6.964, 3.519, 22.441], [0.344, 10.517, 20.981], [9.406, 7.019, 22.505], [3.384, 9.095, 17.621], [0.376, 1.824, 16.814], [7.934, 4.702, 16.526], [5.789, 3.422, 18.818], [4.769, 10.483, 17.125], [7.095, 5.244, 18.31], [1.716, 7.019, 22.463], [4.16, 3.506, 22.509], [0.346, 3.518, 20.99], [4.554, 3.287, 17.162], [8.418, 1.977, 16.303], [9.729, 5.266, 20.696], [6.447, 8.707, 14.697], [1.752, 8.764, 20.501], [8.434, 10.4, 18.01], [5.912, 10.525, 18.883], [5.317, 5.326, 17.117], [7.001, 8.766, 20.496], [1.434, 5.321, 18.267], [9.727, 8.768, 20.69], [0.502, 7.064, 18.908], [1.756, 5.269, 20.508], [8.259, 8.767, 22.078], [3.008, 1.759, 22.086], [7.316, 1.641, 18.375], [3.398, 1.447, 17.424], [7.002, 5.274, 20.492], [1.662, 1.9, 18.328], [4.159, 10.509, 22.512], [8.23, 6.928, 18.299], [9.405, 10.517, 22.504], [8.255, 1.767, 22.075], [6.999, 1.767, 20.49], [4.734, 7.411, 15.289], [5.748, 7.106, 18.89], [9.728, 1.77, 20.691], [4.473, 1.76, 20.69], [0.926, 10.55, 18.874], [6.066, 8.784, 16.936], [4.478, 5.263, 20.698], [3.008, 8.758, 22.087], [4.902, 3.352, 15.236], [4.504, 7.248, 17.235], [8.256, 5.266, 22.078], [9.601, 10.73, 16.056], [5.59, 10.512, 20.979], [0.414, 3.502, 18.853], [4.941, 10.313, 15.152], [0.301, 9.152, 16.64], [1.752, 1.771, 20.502], [4.476, 8.76, 20.696], [8.322, 3.429, 18.679], [6.966, 7.018, 22.457], [2.79, 3.817, 17.969], [0.347, 7.017, 20.986], [5.595, 7.013, 20.984], [3.011, 5.26, 22.092], [9.538, 3.513, 17.09], [7.918, 10.102, 15.155], [2.602, 6.746, 17.49], [7.68, 7.314, 15.208], [10.027, 6.96, 15.094], [6.552, 1.629, 14.405], [2.164, 1.038, 12.723], [0.284, 5.029, 16.7], [2.637, 8.976, 14.515], [7.085, 3.783, 13.088], [6.271, 5.382, 14.742], [5.952, 1.675, 16.907]]}, "run_times": ["melt and quench of 2 cells with the learned potential PET-MAD, 64 runs (152 atoms): 2,760 to 8,044 s each on 4 vCPUs (AMD EPYC).", "r²SCAN relaxation, 127 runs (152 atoms): 263 to 1,882 s each on 16 vCPUs (AMD EPYC, Intel Xeon).", "HSE06 single point, 4 runs (152 atoms): 665 to 1,235 s each on 16 vCPUs (AMD EPYC, Intel Xeon)."]}